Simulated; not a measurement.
{"series": "infrared bands: on α-cristobalite SiO₂(101) with 4.9 single silanols per nm²: first MoCl₅ binds at O–H and loses Cl as HCl; and in this step HY replaces the grafted group's Cl with Y, releasing HCl", "what_changes": "the molecule HY", "about": "These values are gathered from the members' own records, and the series may have further members that aren't given here. A pair of members is compared in the methods that have both. The methods disagree on it if two put it in opposite orders, each by more than any stated margin, and it's otherwise too close to tell if one is within that margin. Signs are counted likewise. A percentage is null where the mean size is within the margin. Agreement between methods doesn't show that they're right.", "quantities": [{"quantity": "the harmonic wavenumber of the highest heavy-atom stretch of Hal on M, after the step, in cm⁻¹", "methods_and_checks": ["Plane-wave PAW DFT on slabs in VASP 6.6.1, with each method's force constants at its own minimum, for the atoms around the named group alone. In the quantity's name, M stands for an added group's central atom, A for one of the face's own atoms other than C, N, O or a chalcogen, and Hal for a halogen. A mean is over r²SCAN+rVV10's modes of that motion, by our code's assignment, whatever their phase or intensity, so neither it nor a highest mode need be where a member's band peaks. The other methods' modes are matched to those. Anharmonicity, which these values lack, lowers a stretch of H by about 4%, or more if it's hydrogen-bonded. Against 27 measured bands of groups on oxides and nitrides, mostly as powders or films, r²SCAN+rVV10's wavenumbers (with anharmonicity for stretches of H, and otherwise harmonic) are a median 1.5% off, or 27 cm⁻¹, with 11 too high. 25 are within 6%, and the worst is 9% off. Of 24 differences of 20 cm⁻¹ or more between like bands, 19 have the right sign, and their median error is 60%. 2 more measured bands couldn't be matched with a calculated one. 1 hadn't finished, and couldn't turn the verdict. That missed our marks, which were a median of 2.5%, nine in ten within 6%, four signs in five, and differences to 50%."], "members": [{"member": "H₂O", "note": "Here it's the highest heavy-atom stretch of Cl on Mo.", "r²SCAN+rVV10": 415.0, "rev-vdW-DF2": 404.0, "PBEsol": 422.0}, {"member": "NH₃", "note": "Here it's the highest heavy-atom stretch of Cl on Mo.", "r²SCAN+rVV10": 413.0, "rev-vdW-DF2": 406.0, "PBEsol": 414.0}], "agreement": {"margin": 10.0, "all methods": {"on_each_member's_sign": {"agree": 2, "disagree": 0}, "on_each_pair's_order": {"agree": 0, "disagree": 0, "too_close_to_tell": 1}}, "rev-vdW-DF2 against r²SCAN+rVV10": {"on_each_member's_sign": {"agree": 2, "disagree": 0}, "on_each_pair's_order": {"agree": 0, "disagree": 0, "too_close_to_tell": 1}, "mean_difference": -9.0, "mean_absolute_difference_as_percent_of_the_mean_size": 2.2, "mean_absolute_difference_in_changes_between_members_as_percent_of_their_mean_size": null}, "PBEsol against r²SCAN+rVV10": {"on_each_member's_sign": {"agree": 2, "disagree": 0}, "on_each_pair's_order": {"agree": 0, "disagree": 0, "too_close_to_tell": 1}, "mean_difference": 4.0, "mean_absolute_difference_as_percent_of_the_mean_size": 1.0, "mean_absolute_difference_in_changes_between_members_as_percent_of_their_mean_size": null}}}]}